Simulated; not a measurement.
{"formula": "ZrTiO4", "space_group": "P2/c", "property": "core-level shift in X-ray photoemission", "of": {"line": "Zr 3d", "reference": "zirconium, in space group 194"}, "method": {"name": "r²SCAN without spin–orbit coupling, with a core electron taken out of one atom in a supercell of 48 atoms, and the valence electrons relaxed (ΔSCF). Our own script subtracts the reference crystal's result", "program": "VASP 6.6.1, with our DFT code and pydefect 0.10.1 for a charged supercell's images", "known_error": "In our tests on 16 lines of oxides with a gap, 11 shifts were 0.4 to 1.5 eV above the measured ones, by 1.1 on average, and the others, which were Ti's and those of the narrow-gap Bi₂O₂Se, were up to 0.8 below them."}, "notes": ["The hole leaves the supercell charged. The screening part includes a correction of +0.46 eV for its periodic images, with the electrons' permittivity of 5.4 to 6.1 that our DFT code gives in r²SCAN.", "Counted from the valence band's top, as the known error's measurements of such crystals are too, a shift tells as much of that top as of the atom's charge. Counted from the Fermi level, as most spectra are, the line would lie higher by up to that top's real distance from the conduction band. The top is r²SCAN's, whose error differs between kinds of state, so a small shift between two crystals with unlike tops may be the functional's.", "A positive shift is a higher binding energy than the reference's. The initial-state part is from the level's depth in the ground state, and the screening part is positive where the hole is screened less well than in the reference. Satellites, vibrations and surfaces are left out.", "The level's depth is from the crystal's own cell, and the screening part from two runs of the supercell with the same settings, with the hole and without. There the hole's atom is a species of its own, and the others may have softer PAW files.", "The reference was calculated at its measured structure.", "The remaining notes are on the crystal's structure and ground state.", "In a wide-gap oxide of Ti, V, Nb, Ta, Mo or W, the gap in r²SCAN is typically 0 to 15% below the measured edge of absorption, by our tests."], "values": {"binding_energy_from_the_valence_band_top_eV": 179.77, "binding_energy_shift_eV": 0.97, "initial_state_part_eV": -0.96, "screening_part_eV": 1.93, "counted_from": "the valence band's top", "reference_counted_from": "the Fermi level"}, "structure": {"cell": {"a": 4.901, "b": 5.186, "c": 5.047, "beta": 97.34}, "sites": [["Zr", "2e", 0, 0.237, 0.25], ["Ti", "2f", 0.5, 0.6948, 0.25], ["O", "4g", 0.239, 0.0776, 0.5915], ["O", "4g", 0.2558, 0.4355, 0.9941]], "relaxed_in": "r²SCAN", "starting_structure": "a calculated one from the Alexandria database"}, "ground_state": {"method": "r²SCAN", "program": "our DFT code", "energy_above_hull_meV_per_atom": 5, "magnetic_order": "none"}, "run_times": {"this_property": ["Our DFT code, r²SCAN DFPT permittivity and Born charges with their ground state (12 atoms, 90 k-points, further k-points of its own for the field's response): 7 s on 16 vCPUs (AMD EPYC).", "pydefect, image-charge correction: 1 s on 4 vCPUs (Intel Xeon).", "Its runs, timed or not, include those on its reference."]}}